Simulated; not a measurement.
{"formula": "CsMnBr3", "space_group": "P6_3/mmc", "property": "the elastic constants, and the bulk, shear and Young's moduli", "method": {"name": "small strains, starting from the crystal as relaxed in vdW-DF2", "program": "VASP 6.6.1", "run_in": "vdW-DF2", "as_run": ["VASP strained the relaxed crystal, in vdW-DF2."], "in_general": "The cell is strained slightly along each independent direction, its atoms are relaxed, and the elastic constants are read from the stresses, in the ground state's own method and magnetic order. The moduli are Hill's means for a dense polycrystal at 0 K. They say how a perfect crystal gives at first, and nothing of when it yields or breaks. Our DFT code, VASP or ABINIT gives the forces and stresses, and our own scripts fit the constants to them. Outside our DFT code they also relax the atoms, and they correct VASP's stress for its cutoff."}, "notes": ["VASP strained the relaxed crystal, in vdW-DF2."], "caution": "Some of these results are doubtful; see the notes after them.", "structure": {"cell": {"a": 7.808, "c": 6.624}, "sites": [["Cs", "2c", "1/3", "2/3", 0.25], ["Mn", "2a", 0, 0, 0], ["Br", "6h", 0.837, 0.674, 0.25]], "relaxed_in": "vdW-DF2", "starting_structure": "a measured one from the Crystallography Open Database"}, "values": {"bulk_modulus_in_GPa": 16, "shear_modulus_in_GPa": 6, "Young's_modulus_in_GPa": 16}, "notes_on_the_results": {"notes": ["Elastic constants in GPa (atoms relaxed under strains of about 1%, x along a and y in the plane of a and b): C₁₁ = 27.6, C₁₂ = 11.0, C₁₃ = 6.8, C₃₃ = 36.5, C₄₄ = 2.9.", "A polycrystal, by Hill's mean: bulk modulus 15.6 GPa, shear modulus 6.1 GPa, Young's modulus 16.2 GPa, Poisson's ratio 0.33. The crystal is so anisotropic that the mean is only a rough guide, since Reuss's and Voigt's bounds put the shear modulus between 4.9 and 7.3 GPa."]}, "run_times": {"this_calculation": ["The learned potential PET-OMat, finite-difference Hessian to precondition DFT's relaxation, 5 runs (10 atoms): 8 to 9 s each on 4 vCPUs (Intel Xeon), summing to 44 s.", "VASP, vdW-DF2 relaxation in a fixed cell for the elastic constants, 5 runs (10 atoms, 80 k-points, spin-polarised): from 2.0 min (1 step) to 11 min (3 steps) on 16 vCPUs, summing to 33 min.", "Together these used 8.9 vCPU-hours."]}}